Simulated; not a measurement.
{"formula": "Ba2ScTaO6", "space_group": "Fm-3m", "property": "point defect", "of": {"defect": "Ta on Sc's site"}, "method": {"name": "DD-RSH-CAM supercell at one k-point, with the atoms held where r²SCAN left them after a search in PBEsol, and corrected for its size", "program": "VASP 6.6.1, with our DFT code for the band gap and the permittivities, and pydefect 0.10.1 for the correction"}, "notes": ["The remaining notes are on the crystal's structure and ground state.", "In a wide-gap oxide of Ti, V, Nb, Ta, Mo or W, the gap in r²SCAN is typically 0 to 15% below the measured edge of absorption, by our tests."], "caution": "Some of these results are doubtful; see the notes after them.", "structure": {"cell": {"a": 8.237}, "sites": [["Ba", "8c", 0.25, 0.25, 0.25], ["Sc", "4a", 0, 0, 0], ["Ta", "4b", 0.5, 0.5, 0.5], ["O", "24e", 0.2574, 0, 0]], "relaxed_in": "r²SCAN", "starting_structure": "a calculated one from the Materials Project"}, "values": {"stable_charges": null, "transition_levels": null}, "ground_state": {"method": "r²SCAN", "program": "our DFT code", "energy_above_hull_meV_per_atom": 0, "magnetic_order": "none"}, "notes_on_the_results": {"notes": ["Charges from +2 to −4 were calculated, in a supercell of 60 atoms whose images lie 10.1 Å apart. There, at one mean-value k-point, away from Γ, VASP relaxed 24 defect structures with PBEsol, and then, with r²SCAN, the best at each charge that the defect held. A relaxation stops, often at its first step in the second functional, once it is predicted to gain under 4 meV more in the first or 8 meV in the second, and that gain is counted. One that runs out of steps may have up to 50 meV left. The size correction (after Kumagai and Oba) uses a static permittivity of 38.", "VASP then ran DD-RSH-CAM on seven of the defect's structures and on the perfect cell, with the atoms held. Those are the states that were stable in r²SCAN or might become so, with any other spin that lay lowest in PBEsol but that neither of the two could hold, and the hybrid hasn't tested any other charge. The valence-band top is the perfect cell's highest level, moved by r²SCAN's step from its k-point to the true top, and the gap of 5.8 eV is DD-RSH-CAM's by our DFT code. These values leave out spin–orbit coupling, which narrows the ground state's gap by 0.07 eV. DD-RSH-CAM's share of exact exchange falls from 100% at short range to 22% at long range, which is the inverse of the crystal's electronic permittivity, and is half way between at 0.3 Å. Where a band edge is made of d levels whose shell isn't full, DD-RSH-CAM's gap can be far too wide: by 1 to 3 eV in the monoxides from MnO to NiO (Liu et al., 2020, J. Phys.: Condens. Matter 32, 015502). In our tests it is 0.7 eV too wide in TiO₂, whose shell is empty, and in LiCoO₂, whose cobalt has no moment, it is 6.5 eV where HSE06 gives 4.2.", "Its levels in DD-RSH-CAM aren't settled, since at a charge of −4 a carrier has a wide orbital, which in so small a cell gains up to 0.4 eV too much by exchange with itself.", "Counting from the valence-band top, the study from r²SCAN's energies, in HSE06's gap of 4.7 eV, has (+2/+1) at 4.44 eV; (+1/−1) unsettled at 4.47 eV. That puts (+2/+1) 0.21 eV below HSE06's conduction-band bottom. That study's energy at a charge of +1 isn't plain r²SCAN's, whose self-interaction tends to spread a carrier. The trapped electron's energy is taken from its orbital, as calculated in the same structure without that carrier. Not all of that study's levels are settled.", "These further numbers aren't settled. A state at a charge of −3 isn't counted, since some of the charge is in a band. If it is counted, then by DD-RSH-CAM's own states, at +2, +1, 0, −1, −3 and −4, (+2/+1) lies 0.61 eV below the conduction-band bottom, (+1/−1) lies 0.45 eV below the conduction-band bottom, (−1/−3) lies 0.05 eV below the conduction-band bottom and (−3/−4) lies 0.03 eV below the conduction-band bottom. The energy of so spread an electron depends on the cell. At its one k-point, the perfect crystal's lowest empty level lies 0.31 eV above the conduction-band bottom, and the electron gains up to 0.42 eV by exchange with itself."], "on_the_method": {"known_error": "This sort of defect wasn't checked systematically, but donors' levels deeper than 0.1 eV were 0.4 eV from measured ones on average, and anion vacancies' 0.2 eV."}}, "run_times": {"this_property": ["Our DFT code, r²SCAN DFPT permittivity and Born charges with their ground state (10 atoms, 4×4×4 k-mesh, further k-points of its own for the field's response): 13 s on 4 vCPUs (AMD EPYC).", "Our DFT code, RPA@r²SCAN dielectric matrix at one q-point with its ground state (10 atoms, 4 k-points, 1,254 empty bands, 150 eV screening cutoff): 7 s on 16 vCPUs (AMD EPYC).", "Our DFT code, DD-RSH-CAM single point (10 atoms, 4×4×4 k-mesh): 21 s on 16 vCPUs (AMD EPYC).", "Our DFT code, HSE06 single point (10 atoms, 4×4×4 k-mesh): 11 s on 16 vCPUs (AMD EPYC).", "Our DFT code, r²SCAN single point with band energies (10 atoms, 5×5×5 k-mesh, bands at 4 k-points): 7 s on 4 vCPUs (AMD EPYC).", "Our DFT code, r²SCAN DFPT Γ-point phonons, permittivity and Born charges with their ground state (10 atoms, 4×4×4 k-mesh, further k-points of its own for the field's response): 33 s on 4 vCPUs (AMD EPYC).", "pydefect, finite-size charge corrections, 35 runs: 2 to 5 s each on 4 vCPUs, summing to 95 s.", "Its runs, timed or not, include those on the perfect crystal, and the semilocal search for the defect's structures."]}}